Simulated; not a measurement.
{"formula": "Sr2InIrO6", "space_group": "P2_1/c", "property": "refractive index and optical absorption", "method": {"name": "r²SCAN by independent particles, moved to HSE06's gap, without excitons, local fields, phonons or spin–orbit coupling", "program": "dft", "known_error": "We have no test on magnets, and in our tests on 54 other crystals with direct gaps over 1.2 eV, it missed the refractive index measured below the gap by 3% on average."}, "notes": ["Spin–orbit coupling, which is left out, may change the gap and this spectrum.", "The onsets share the error of HSE06's gap. In our one test on a magnet of a 4d or 5d metal HSE06's gap was about 2 eV wider than the measured one, and in 44 magnetic insulators of 3d metals it missed by 0.7 eV on average.", "The remaining notes are on the crystal's structure and ground state.", "The magnetic orders were compared without spin–orbit coupling, which is strong on Ir, and can change which is lowest.", "r²SCAN can choose the wrong magnetic order, or give one to a crystal that really has none."], "caution": "Some of these results are doubtful; see the notes after them.", "structure": {"cell": {"a": 5.687, "b": 5.718, "c": 9.832, "beta": 124.75}, "sites": [["Sr", "4e", 0.2568, 0.033, 0.751], ["In", "2a", 0, 0, 0], ["Ir", "2d", 0.5, 0, 0.5], ["O", "4e", 0.1863, 0.0202, 0.2589], ["O", "4e", 0.2673, 0.702, 0.0343], ["O", "4e", 0.3369, 0.2233, 0.0429]], "relaxed_in": "r²SCAN", "starting_structure": "a calculated one from the Alexandria database"}, "values": {"refractive_index_at_long_wavelengths": 2.43, "electronic_permittivity": 5.9, "refractive_index_at_589_nm": 2.41, "refractive_index_at_589_nm_by_polarisation": {"at 53° from a": 2.19, "at 42° from c": 2.33, "at 47° from b": 2.69}, "birefringence_at_long_wavelengths": 0.085, "birefringence_at_589_nm": 0.493, "abbe_number": null, "onset_of_direct_absorption_at_1_per_μm_eV": 1.53, "onset_above_band_gap_eV": 0.07, "onset_of_direct_absorption_at_10_per_μm_eV": 1.61, "direct_absorption_at_589_nm_per_μm": 14, "efficiency_of_an_ideal_solar_cell_0.5_μm_thick_by_direct_absorption_percent": 27.8}, "ground_state": {"method": "r²SCAN", "program": "dft", "energy_above_hull_meV_per_atom": 4, "magnetic_order": "antiferromagnetic"}, "notes_on_the_results": {"notes": ["Every transition is moved up by 1.20 eV, which makes the least direct gap 1.51 eV, as in HSE06. The band gap in HSE06 is 1.46 eV, and without phonons nothing is absorbed between the two.", "The transition across r²SCAN's least direct gap is forbidden or nearly so: its Kane energy 2|p|²/m is under 0.01 eV. No transition at that point up to 3.0 eV higher has a mean Kane energy of 1 eV.", "The polarisations' onsets lie close together: their spread, from where one reaches 1 per μm to where all do, is 0.05 eV.", "Up to 9 eV, the mean ε₂, smoothed by 0.1 eV, has peaks of 4.3 at 1.7 eV, 3.1 at 2.5 eV, 5.2 at 4.0 eV and 4.3 at 7.6 eV.", "Light of 589 nm lies above the direct gap, so the index there is the real part of a complex one, which we haven't tested and which can change fast with the wavelength. The mean index rises by 0.1172 from 656 to 486 nm, for an Abbe number of 11.9, which doesn't count, since the crystal absorbs at or near those wavelengths.", "Sunlight (AM1.5G) offers 30.4 mA/cm² above the band gap of 1.46 eV, of which a film 500 nm thick on a mirror, with no reflection at its front, absorbs 26.0. With only the radiative loss of a perfect absorber with that gap, a film's efficiency would be 27.8%. That is as uncertain as the absorption near the edge.", "The shift exceeds the gap that it corrects, so the strength of the absorption near the edge is uncertain. Where that absorption is strong, the index is uncertain too, even at long wavelengths. In a magnet one shift for all transitions is crude, and those within an ion's own shell, which colour many such crystals, are missing. If p, d or f levels of Ir form a band edge, spin–orbit coupling mixes them, which can brighten a weak or forbidden transition, though not one that parity forbids.", "HSE06 can hold up moments and open a false gap in a compound of a 4d or 5d metal that is really a metal, as many ruthenates and molybdates are.", "The remaining notes are on the crystal's structure and ground state.", "The ground state's band edges weren't searched for again with spin–orbit coupling, so its gap with that may be too wide.", "Without a U, the gap in r²SCAN of a compound with moments on an open d shell can be several times too narrow.", "By the formula's charges, its Ir has four 5d electrons, and in an octahedron spin–orbit coupling usually leaves such an ion with no moment (J = 0). So the real crystal may well have no moments on Ir, and no order of them. In our tests K₂OsBr₆ and Ba₂YIrO₆ kept their moments even with the coupling, though both are really non-magnetic (Warzanowski et al., doi:10.1103/PhysRevB.108.125120, 2023; and Hammerath et al., arXiv:1707.06027, 2017)."]}, "run_times": {"this_property": ["HSE06 single point with band energies (40 atoms, 16 k-points, bands at 1 k-point, spin-polarised): 73 s on 32 vCPUs (AMD EPYC).", "r²SCAN single point with independent-particle optics (40 atoms, 180 k-points, 45-point k-mesh for the optics, 347 bands, k·p interpolation between the k-points, spin-polarised): 3.6 min on 16 vCPUs (AMD EPYC).", "r²SCAN single point with independent-particle optics (40 atoms, 180 k-points, 1 k-point for the optics, 106 empty bands, spin-polarised): 3.2 min on 16 vCPUs (AMD EPYC).", "Together these used 2.5 vCPU-hours."]}}